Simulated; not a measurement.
{"formula": "BaRhZn2In", "space_group": "P4/mmm", "property": "plasma frequency and Fermi velocity", "method": {"name": "r²SCAN", "program": "The DFT code and BoltzTraP2 26.3.1", "known_error": "In our tests on 28 metals, its plasma frequencies missed the measured ones by 13% in the median and were mostly too high, most of all in the magnets Fe and FeSn, at 1.7 and 2.6 times the measured."}, "notes": ["BoltzTraP2 interpolated the bands from 14490 irreducible k-points. The sums over the Fermi surface are at 300 K, without spin–orbit coupling. The plasma frequency is Drude's, unscreened. All electrons are taken to have one mean free path λ, which isn't calculated. Correlations that make electrons heavier are left out."], "structure": {"cell": {"a": 4.937, "c": 5.063}, "sites": [["Ba", "1a", 0, 0, 0], ["Rh", "1d", 0.5, 0.5, 0.5], ["Zn", "2e", 0, 0.5, 0.5], ["In", "1c", 0.5, 0.5, 0]], "relaxed_in": "r²SCAN", "starting_structure": "a calculated one from the Alexandria database"}, "values": {"plasma_frequency_eV": 2.9, "rms_fermi_velocity_1e5_m_per_s": 4.11, "resistivity_times_mean_free_path_1e-16_ohm_m2": 27.9, "lowest_plasma_frequency_eV": 2.88, "highest_plasma_frequency_eV": 2.94, "resistivity_times_mean_free_path_along_best_axis_1e-16_ohm_m2": 25.3, "resistivity_times_mean_free_path_along_worst_axis_1e-16_ohm_m2": 35.1}, "ground_state": {"method": "r²SCAN", "program": "dft", "energy_above_hull_meV_per_atom": 73, "magnetic_order": "none"}, "notes_on_the_results": {"notes": ["The plasma frequency is 2.88 eV in the ab plane and 2.94 along c, with a root mean square of 2.90. On their own k-mesh, these sums have 0.47 states per eV and atom at the Fermi level.", "The resistivity times λ is 25.3 × 10⁻¹⁶ Ω m² in the ab plane and 35.1 along c, with a harmonic mean of 27.9."]}, "run_times": {"this_property": ["r²SCAN single point with band energies, 8 runs (5 atoms, 360 k-points): from 12 s (bands at 70 k-points) to 20 s (bands at 320 k-points) on 4 vCPUs (AMD EPYC), summing to 2.2 min.", "r²SCAN single point with band energies, 11 runs (5 atoms, 360 k-points): from 9 s (bands at 1,001 k-points) to 28 s (bands at 2,898 k-points) on 16 vCPUs (AMD EPYC), summing to 3.5 min.", "BoltzTraP2, band interpolation and Boltzmann transport, 5 runs (5 atoms): from 6 s (3 bands, 70 irreducible k-points) to 57 s (4 bands, 2,548 irreducible k-points) on 4 vCPUs (AMD EPYC), summing to 94 s.", "BoltzTraP2, band interpolation and Boltzmann transport, 2 runs (5 atoms, 4 bands): 4.2 min (7,000 irreducible k-points) and 19 min (14,490 irreducible k-points) on 32 vCPUs (AMD EPYC).", "Together these used 13 vCPU-hours."]}}